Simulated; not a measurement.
{"formula": "AgTaWO6", "space_group": "R3", "property": "Seebeck coefficient against doping and temperature", "of": {"carriers": "holes"}, "method": {"name": "Boltzmann equation at a constant relaxation time, on r²SCAN's bands with spin–orbit coupling", "program": "The DFT code and BoltzTraP2 26.3.1", "known_error": "In our only tests with gaps over 1 eV in r²SCAN, on three oxides and TiCoSb, whose gaps reach 2.2 eV, it fell short of all 14 measured coefficients, typically by a third."}, "notes": ["BoltzTraP2 interpolated the bands from 489 k-points that symmetry leaves distinct, and misses further points near the edges by about 1 meV.", "Each mass is that of one parabolic band with as many holes and the same conductivity or Seebeck coefficient.", "The values without an axis are for grains of all orientations side by side.", "While one sign of carrier conducts, the coefficient depends on how the relaxation time changes with energy, and not on its length. The second set of values has scattering in proportion to the density of states, which in doped crystals missed measurements by more, nearly always falling short, and sometimes had the wrong sign.", "Doping only moves the Fermi level in the static crystal's bands, which is crude at 10²¹ per cm³. Phonon drag and polarons are left out, and whether the crystal can be so doped or so heated isn't calculated.", "The remaining notes are on the crystal's structure and ground state.", "r²SCAN puts Cu's and Ag's filled d levels too high, so such a compound's gap is typically 0.8 to 1.5 eV too narrow, and can close.", "With spin–orbit coupling a gap in r²SCAN is usually too narrow, so it needn't be nearer the real one than the gap without."], "caution": "Some of these results are doubtful; see the notes after them.", "values": {"net_doping_per_cm3": [1e+18, 1e+19, 1e+20, 1e+21], "seebeck_coefficient_microvolt_per_K": {"300 K": [762, 564, 366, 172], "600 K": [812, 614, 415, 216], "900 K": [838, 640, 441, 242]}, "seebeck_coefficient_with_scattering_by_density_of_states_microvolt_per_K": {"300 K": [718, 519, 323, 138], "600 K": [788, 590, 392, 195], "900 K": [821, 623, 425, 226]}, "seebeck_coefficient_by_axis_microvolt_per_K": {"a": {"300 K": [762, 564, 366, 172], "600 K": [810, 612, 413, 213], "900 K": [833, 634, 436, 236]}, "c": {"300 K": [775, 577, 381, 199], "600 K": [878, 680, 482, 289], "900 K": [940, 742, 544, 348]}}, "conductivity_over_relaxation_time_1e18_per_ohm_m_s": {"300 K": [0.0098, 0.098, 0.98, 9.1], "600 K": [0.007, 0.07, 0.69, 6.5], "900 K": [0.005, 0.05, 0.5, 4.7]}, "conductivity_over_relaxation_time_by_axis_1e18_per_ohm_m_s": {"a": {"300 K": [0.014, 0.14, 1.4, 13], "600 K": [0.01, 0.1, 1.0, 9.4], "900 K": [0.0072, 0.072, 0.71, 6.7]}, "c": {"300 K": [0.00074, 0.0074, 0.074, 0.7], "600 K": [0.0007, 0.007, 0.07, 0.69], "900 K": [0.00076, 0.0076, 0.076, 0.77]}}, "fermi_level_below_the_valence_band_top_eV": {"300 K": [-0.17, -0.11, -0.05, 0.02], "600 K": [-0.4, -0.28, -0.16, -0.03], "900 K": [-0.64, -0.46, -0.28, -0.1]}, "conductivity_mass_in_electron_masses": {"300 K": [2.9, 2.9, 2.9, 3.1], "600 K": [4.1, 4.1, 4.1, 4.3], "900 K": [5.6, 5.6, 5.6, 6.0]}, "seebeck_mass_in_electron_masses": {"300 K": [8.0, 8.0, 8.0, 7.5], "600 K": [5.9, 5.9, 5.9, 5.5], "900 K": [4.8, 4.8, 4.8, 4.6]}, "highest_power_factor_over_relaxation_time_1e10_W_per_m_K2_s": {"300 K": 27, "600 K": 30, "900 K": 28}, "doping_at_that_power_factor_per_cm3": {"300 K": 1e+21, "600 K": 1e+21, "900 K": 1e+21}, "seebeck_coefficient_at_that_power_factor_microvolt_per_K": {"300 K": 175, "600 K": 216, "900 K": 242}, "gap_of_these_bands_eV": 1.95}, "structure": {"cell": {"a": 5.444, "c": 13.562}, "sites": [["Ag", "3a", 0, 0, 0], ["Ta", "3a", 0, 0, 0.2574], ["W", "3a", 0, 0, 0.7561], ["O", "9b", 0.0035, 0.462, 0.4923], ["O", "9b", 0.1174, 0.777, 0.329]], "relaxed_in": "r²SCAN", "starting_structure": "a calculated one, made by putting other elements into a structure from the Materials Project or the Crystallography Open Database and relaxing it with the learned potential PET-OMat"}, "ground_state": {"method": "r²SCAN", "program": "dft", "energy_above_hull_meV_per_atom": 26, "magnetic_order": "none"}, "notes_on_the_results": {"notes": ["The bands have a gap of 1.95 eV, against a gap of 2.13 eV without spin–orbit coupling.", "Within 0.3 eV of their top, the valence bands have maxima at a point near k = (0.5, 0, 0.07) (6 valleys, in one spin–orbit branch), at the zone-boundary point k = (0.5, 0, 0.5) (3 valleys, in one spin–orbit branch, 0.01 eV lower), at the zone-boundary point k = (0.5, 0, 0.5) (3 valleys, 0.23 eV lower) and at a point near k = (0.06, 0.39, 0.95) (6 valleys, in one spin–orbit branch, 0.25 eV lower). Here k is in the reciprocal axes of the conventional cell. Valleys with a barrier of under 15 meV between them count as one. Where the coupling parts the spins, a valley that is named for a point may lie beside it.", "The highest power factor is sought among the dopings of 10¹⁷ to 10²¹ per cm³ that give the coefficient the carriers' own sign, and leave the Fermi level within 0.5 eV of the gap. At 600 and 900 K it is still rising at one of those limits."]}, "run_times": {"this_property": ["r²SCAN+SOC single point with band energies, 3 runs (9 atoms, 98 k-points): from 25 s (bands at 60 k-points) to 62 s (bands at 296 k-points) on 16 vCPUs (Intel Xeon), summing to 2.0 min.", "BoltzTraP2, band interpolation and Boltzmann transport (9 atoms, 16 bands, 489 irreducible k-points): 14 s on 4 vCPUs (Intel Xeon).", "BoltzTraP2, band interpolation and search for valleys (9 atoms, 16 bands, 489 irreducible k-points): 5 s on 4 vCPUs (Intel Xeon).", "Together these used 34 vCPU-minutes."]}}